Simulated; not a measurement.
{"formula": "MgAu4", "space_group": "Imma", "property": "orbital make-up of the electronic states", "method": {"name": "r²SCAN, with Löwdin's projections of the states", "program": "our DFT code", "known_error": "In our tests on 61 crystals, our DFT code and VASP agreed within 0.05 eV on a centre and 1 point on a share nine times in ten, but another choice of orbitals often changes a share by 10 to 60% of itself, and typically moves a centre by 0.1 eV, or by 0.3 for an early metal's d and 0.7 for a metal's p."}, "notes": ["Our DFT code projects the states on free atoms' orbitals, made orthogonal by Löwdin's method, and our own script averages over energy, so counts and shares are approximate.", "A shell's centre is the mean energy of the middle 80% of its filled states, over all its element's atoms, and its marks are the means around their 10% and 90% points. Its count includes its share of the bonds, so a formally empty shell has one too.", "Energies are from the Fermi level, and states are counted down to −12 eV. A shell may have gaps between its marks, so its centre is a mean and needn't be a level. Weight in a distant band can pull a mark far out, and the centre too.", "Densities of states are of both spins, and are converged to about 5%, except beside narrow peaks and in dips. Those at the Fermi level are averaged over about 0.1 eV, so beside a steep edge they take in its tail.", "These states are calculated without spin–orbit coupling, which would split Au 5d.", "The remaining notes are on the crystal's structure and ground state.", "Another structure of this formula, one from Alexandria in space group I4/m, lies 26 meV per atom below the crystal."], "caution": "Some of these results are doubtful; see the notes after them.", "structure": {"cell": {"a": 4.185, "b": 5.689, "c": 14.899}, "sites": [["Mg", "4e", 0, 0.25, 0.3918], ["Au", "4a", 0, 0, 0], ["Au", "4e", 0, 0.25, 0.5926], ["Au", "8h", 0, 0.002, 0.8106]], "relaxed_in": "r²SCAN", "starting_structure": "a calculated one from the Alexandria database"}, "values": {"filled_shells": {"Au 5d": {"electrons_per_atom": 9.8, "centre_eV": -4.58, "lower_mark_eV": -6.4, "upper_mark_eV": -2.7}}, "states_at_the_fermi_level_per_eV_per_atom": 0.28, "mean_states_per_eV_per_atom_in_ranges_from_the_fermi_level": {"−1.5 to 0 eV": 0.28, "−0.3 to 0 eV": 0.29, "0 to 0.3 eV": 0.26, "0 to 1.5 eV": 0.25}, "shares_at_the_fermi_level_percent": {"Au 5d": 21, "the rest": 79}, "states_at_the_fermi_level_per_eV_per_atom_of_its_element": {"Au 5d": 0.074}}, "ground_state": {"method": "r²SCAN", "program": "our DFT code", "energy_above_hull_meV_per_atom": 30, "magnetic_order": "none"}, "notes_on_the_results": {"notes": ["Within 1.5 eV of the Fermi level the density of states, per eV and atom and averaged over about 0.1 eV, is highest (0.30) at −0.05 eV. Within 1.5 eV of the Fermi level it is lowest (0.19) at the lower end of that range.", "The rest of the states lies in shells that aren't named, such as most elements' outer s, or in no orbital, as between the atoms. At the Fermi level it is so large that the named shells are a poor description. Most metals' empty p shells aren't projected on, so their neighbours' counts and shares take in part of that weight."]}, "run_times": {"this_property": ["Our DFT code, r²SCAN single point with density of states (10 atoms, 9×9×9 k-mesh, 16×16×16 k-mesh for the density of states): 73 s on 16 vCPUs (Intel Xeon)."]}}